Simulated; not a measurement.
{"formula": "Y2CoF8", "space_group": "C2/m", "property": "surface energy and band edges", "of": {"face": "(1 1 -1)", "termination": "F, with YF at 0.30 Å, F at 0.61 Å and F at 1.15 Å beneath it as cut"}, "method": {"name": "r²SCAN+U (U = 2.3 eV on Co) on a slab, with HSE06 for the band edges that are marked so", "program": "dft", "known_error": "Magnets with a gap are untested, and on ten faces of other crystals ionisation energies were on average 0.8 eV too low in r²SCAN and 0.4 eV off in HSE06, and up to 1.7 and 1.1 too low. No slab in those tests had a U."}, "notes": ["The slab was started in the crystal's magnetic order, and no other was tried at the face.", "The band edges are the crystal's own, and leave out the face's states in the gap.", "The moments are sizes, for each element's outermost atoms, however deep those lie. Each is within a sphere whose radius is about 0.4 of its atom's shortest bond, so a change in that bond at the face changes the value by that alone.", "The cut breaks 15.7 Y–F (2.11 to 2.54 Å) bonds per nm², for the two new faces together.", "In the slab's middle, the orbitals that have a U started from the crystal's own filling. Near its faces they went on from a thinner slab's, which had started from that too. The free atoms were slightly shaken. The outer ions' other fillings weren't searched, and one may lie lower.", "The slab is bare and stoichiometric. A learned potential (PET-OMat) chose its cut and starting positions, from which r²SCAN+U relaxed it, with its middle held. A reconstruction may have been missed.", "The remaining notes are on the crystal's structure and ground state.", "In our tests on five chlorides and bromides, the gap in r²SCAN with a U was up to 1.5 eV too narrow. We have tested no fluoride, whose gap may be several eV too narrow.", "r²SCAN+U can choose the wrong magnetic order, or give one to a crystal that really has none."], "caution": "Some of these results are doubtful; see the notes after them.", "values": {"surface_energy_J_per_m2": 0.62, "ionisation_energy_eV": 6.82, "electron_affinity_eV": 2.98, "ionisation_energy_hse06_eV": 7.33, "electron_affinity_hse06_eV": 2.32, "gap_at_face_eV": 3.65, "empty_surface_states_below_conduction_bottom_eV": 0.19, "tensile_surface_stress_averaged_over_directions_N_per_m": -0.4, "outer_atoms_move_out_from_slab_middle_A": {"F": -0.23}, "moment_within_spheres_of_topmost_atoms_μB": {"Co": 2.6}, "their_moment_within_spheres_in_the_crystal_μB": {"Co": 2.6}}, "structure": {"cell": {"a": 9.498, "b": 7.041, "c": 4.569, "beta": 108.36}, "sites": [["Y", "4i", 0.3248, 0, 0.6161], ["Co", "2a", 0, 0, 0], ["F", "4i", 0.1326, 0, 0.7529], ["F", "4i", 0.4213, 0, 0.2024], ["F", "8j", 0.1504, 0.1927, 0.2656]], "relaxed_in": "r²SCAN+U (U = 2.3 eV on Co)", "starting_structure": "a calculated one from the Alexandria database", "slab": {"atoms": 55, "thickness_A": 19.0, "surface_cell": {"a": 5.91, "b": 6.49, "gamma": 85.0}}}, "ground_state": {"method": "r²SCAN+U", "program": "dft", "energy_above_hull_meV_per_atom": 52, "magnetic_order": "ferromagnetic", "kind_of_order_is_decided_in_this_method": false}, "notes_on_the_results": {"notes": ["Relaxing forms new Y–F bonds of 2.12 Å in place of severed ones.", "It moves F atoms by up to 1.3 Å, so the values are of a face that has rearranged, and may no longer end as it was cut.", "The surface energy isn't converged with thickness, or else the two slabs' spins or orbitals are in different states: a thinner slab gives 0.68 J/m².", "In HSE06 the crystal and the slab may have their open shells in different states, so its band edges are less sure.", "The surface stress isn't converged with thickness: a thinner slab gives 0.2 N/m.", "The remaining notes are on the crystal's structure and ground state.", "The magnetic order is undecided, since the lowest states are too close to rank with confidence.", "The gap depends on the order: in r²SCAN+U and on the same k-points, another state, with opposed spins and no net moment, has a gap that is 0.06 eV wider."]}, "run_times": {"this_property": ["The learned potential PET-OMat, first guess at the structure, which DFT may not use (11 atoms): 8 s on 4 vCPUs (Intel Xeon).", "The learned potential PET-OMat, screening and relaxations of candidate slabs, 3 runs (at most 96 atoms): from 64 s (1 face) to 8.5 min (14 faces) on 16 vCPUs, summing to 11 min.", "r²SCAN+U relaxation in a fixed cell, 12 runs (spin-polarised): from 21 s (11 atoms, 96 k-points, 5 steps) to 8.8 min (110 atoms, 6 k-points, cell with vacuum, 7 steps) on 16 vCPUs, summing to 30 min.", "r²SCAN+U single point, 3 runs (11 atoms, spin-polarised): from 15 s (96 k-points) to 40 s (112 k-points) on 4 vCPUs, summing to 72 s.", "r²SCAN+U single point, 14 runs (spin-polarised): from 11 s (33 atoms, 6 k-points, cell with vacuum) to 3.6 min (55 atoms, 16 k-points, cell with vacuum) on 16 vCPUs, summing to 16 min.", "r²SCAN+U single point with band energies, 4 runs (spin-polarised, cell with vacuum): from 2.2 min (55 atoms, 16 k-points, bands at 29 k-points) to 7.5 min (110 atoms, 8 k-points, bands at 22 k-points) on 16 vCPUs (AMD EPYC), summing to 15 min.", "r²SCAN+U single point with band energies, 2 runs (11 atoms, bands at 1 k-point, spin-polarised): 9 s (60 k-points) and 16 s (36 k-points) on 4 vCPUs (Intel Xeon).", "HSE06 single point with band energies (11 atoms, 36 k-points, bands at 2 k-points, spin-polarised): 17 s on 16 vCPUs (AMD EPYC).", "HSE06 single point, 3 runs (spin-polarised, cell with vacuum): from 42 min (33 atoms, 9 k-points) to 55 min (44 atoms, 6 k-points) on 16 vCPUs (AMD EPYC), summing to 2.4 h.", "HSE06 single point (66 atoms, 6 k-points, spin-polarised, cell with vacuum): 3.2 h on 32 vCPUs (Intel Xeon).", "Together these used 160 vCPU-hours.", "These runs were for 4 cuts of its faces together."]}}